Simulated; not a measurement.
{"formula": "RbUF5", "space_group": "P2_1/c", "property": "effective masses", "method": {"name": "r²SCAN+U without spin–orbit coupling or phonons, as the bare bands' conductivity masses, averaged over each edge's carriers at 300 K", "program": "The DFT code and BoltzTraP2 26.3.1"}, "notes": ["A carrier's mass is the harmonic mean over directions.", "The distance to the next band is the least at one k-point, among the states within 0.1 eV of the edge.", "A density-of-states mass is that of one band with both spins which would hold as many carriers.", "The moments are held in their order, which a real crystal may have lost at 300 K. Another order, even of nearly the same energy, can halve or double a heavy mass.", "Values are capped at 50 mₑ. A heavier mass is only rough, and the interpolation's noise can make it far too light.", "These masses can depend strongly on the U, and with the same U two codes differed by a quarter in one of our tests. Real carriers in such a crystal may hop as small polarons, which are left out.", "In reality an actinide's 5f bands are much changed by spin–orbit coupling and by correlation, which are left out, so the figures for any edge that is made of them are only a rough guide.", "Coordinates of k are in the reciprocal axes of the conventional cell.", "The remaining notes are on the crystal's structure and ground state.", "The ground state's moments on uranium are the spins alone, without the orbital moments that spin–orbit coupling brings. The real moments on uranium, and their order, may be quite different, or they may vanish.", "In our tests on UO₂, CeO₂ and CeF₃, the gap in r²SCAN+U was about 1 to 3 eV too narrow (against the measured gaps in Chen and Kaltsoyannis, J. Phys. Chem. C 126, 11426, 2022; Lukens et al., Chemical Science, 2023; and Itoh et al., Journal of Luminescence, 2009).", "With spin–orbit coupling a gap in r²SCAN+U is usually too narrow, so it needn't be nearer the real one than the gap without.", "r²SCAN+U can choose the wrong magnetic order, or give one to a crystal that really has none."], "caution": "Some of these results are doubtful; see the notes after them.", "structure": {"cell": {"a": 8.174, "b": 13.83, "c": 8.259, "beta": 100.62}, "sites": [["Rb", "4e", 0.2136, 0.0174, 0.3009], ["Rb", "4e", 0.285, 0.0123, 0.7788], ["U", "4e", 0.0634, 0.7496, 0.5606], ["U", "4e", 0.4948, 0.7498, 0.4253], ["F", "4e", 0.0486, 0.5944, 1.0312], ["F", "4e", 0.0285, 0.1078, 0.8956], ["F", "4e", 0.0264, 0.1933, 0.2072], ["F", "4e", 0.2164, 0.6907, 0.8317], ["F", "4e", 0.2191, 0.2216, 0.5074], ["F", "4e", 0.2827, 0.6496, 0.5015], ["F", "4e", 0.3432, 0.6863, 0.1588], ["F", "4e", 0.4054, 0.2046, 0.8052], ["F", "4e", 0.4173, 0.1038, 0.1023], ["F", "4e", 0.4842, 0.0944, 0.5554]], "relaxed_in": "r²SCAN+U (U = 1 eV on uranium)", "starting_structure": "a measured one from the Crystallography Open Database"}, "values": {"electron_mass_mₑ": "over 50", "electron_masses_by_direction_mₑ": {"along c": "over 50", "normal to the bc plane": "over 50", "along b": "over 50"}, "electron_density_of_states_mass_mₑ": 17, "effective_density_of_conduction_states_at_300_K_per_cm3": 1.8e+21, "conduction_bottom_at": "zone-boundary point k = (0.5, 0, 0)", "distance_to_the_next_conduction_band_of_its_spin_eV": 0.0, "distance_to_the_conduction_bottom_of_the_other_spin_eV": 0.93, "hole_mass_mₑ": 27, "hole_masses_by_direction_mₑ": {"along c": 9.1, "normal to the bc plane": "over 50", "along b": "over 50"}, "hole_density_of_states_mass_mₑ": 13, "effective_density_of_valence_states_at_300_K_per_cm3": 1.2e+21, "valence_top_at": "Γ", "distance_to_the_next_valence_band_of_its_spin_eV": 0.0, "distance_to_the_valence_top_of_the_other_spin_eV": "over 3"}, "ground_state": {"method": "r²SCAN+U", "program": "dft", "energy_above_hull_meV_per_atom": 0, "magnetic_order": "ferromagnetic", "kind_of_order_is_decided_in_this_method": false}, "notes_on_the_results": {"notes": ["Electrons, whose edge lies at the zone-boundary point k = (0.5, 0, 0): 64 mₑ along c, 430 normal to the bc plane and 2300 along b, with a harmonic mean of 160. Their density-of-states mass, that of one band with both spins which would hold as many carriers as all their valleys do, is 17.3 mₑ. Two bands of one spin meet at the edge, to within 5 meV. The other spin's edge lies about 0.93 eV higher.", "The valence band comes within 0.02 eV of its top at the zone-boundary point k = (0.5, 0, 0) too.", "Holes, whose edge lies at Γ: 9.11 mₑ along c, 410 normal to the bc plane and 1500 along b, with a harmonic mean of 26.6. Their band comes within 0.02 eV of that edge at the zone-boundary point k = (0.5, 0, 0), where the gap counts as direct. Their density-of-states mass, that of one band with both spins which would hold as many carriers as all their valleys do, is 13.4 mₑ. At the edge's own wavevector, the next band of its spin lies 0.01 eV lower. Among the states within 0.1 eV of the edge, that vertical distance falls to zero. The other spin's edge lies about 3.31 eV lower.", "The gap of these bands, 1.86 eV, is well under HSE06's, 3.46, so their edges may be other states than the real ones, or have other shapes.", "A check of the slopes at some points suggests that the interpolation makes the holes about 10% too heavy.", "The remaining notes are on the crystal's structure and ground state.", "The magnetic order is undecided, since the lowest states are too close to rank with confidence.", "The ground state's band edges weren't searched for again with spin–orbit coupling, so its gap with that may be too wide."], "on_the_method": {"known_error": "We have no test on magnets or on bands as narrow as its electrons' and holes', whose masses depend strongly on the functional and the U, and whose real carriers often hop as small polarons."}}, "run_times": {"this_property": ["r²SCAN+U single point with band energies, 7 runs (56 atoms, 48 k-points, spin-polarised): from 6.6 min (bands at 1 k-point) to 16 min (bands at 160 k-points) on 16 vCPUs (AMD EPYC), summing to 76 min.", "BoltzTraP2, band interpolation and Boltzmann transport (56 atoms, 38 bands, 76 irreducible k-points): 4 s on 4 vCPUs (AMD EPYC).", "Together these used 20 vCPU-hours."]}}